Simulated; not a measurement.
{"material": "amorphous SiO₂/largely crystalline HfO₂ with an oxide layer of 75% Pr and 25% Gd", "family": "dipole layers between amorphous silica and largely crystalline hafnia", "design": {"dopant": "Pr", "codopant": "Gd", "share": 25}, "added_cations_1e14_per_cm2": {"Gd": 1.81, "Pr": 5.44}, "method": "Learned potentials made this structure. NEP89 quenched the two films, and PET-MAD relaxed them, and then, with every mass set to 25 u, melted the middle of the stack at 5000 K, held it at 3200 K for 4.5 ps, cooled it to 1400 K in 9 ps and then to 100 K, and relaxed it. r²SCAN in VASP at 420 eV (PAW, Γ point, dipole correction) then relaxed it for up to 12 steps, towards 0.12 eV/Å. Atoms tagged 0 stayed where the potentials put them, and those tagged 2 moved as one body. A threshold shift is the vacuum step of a blank, which is the same stack with a layer of HfO₂, less this stack's. The learned potential is poor for open 4f shells, so it melted Y in place of Gd, and only the DFT relaxation tells the two apart. There Gd is trivalent, with its 4f electrons held in the core, so their levels are left out of the gap. The learned potential is poor for open 4f shells, so it melted La in place of Pr, and only the DFT relaxation tells the two apart. There Pr is trivalent, with its 4f electrons held in the core, so their levels are left out of the gap. Our DFT code has no PAW file of Eu, Gd or Yb with 4f in the core, so VASP calculated these cells. The undoped ones are our DFT code's.", "check_against_measurements": "This method missed its check: for six elements, differences between mean shifts were 0.32 V off, where 0.25 was allowed and predicting no change gives 0.44. That supports a large change's direction, and not its size. The other quantities are unchecked. Measured with Gd alone, in other stacks: about −0.35 V from a cap of unknown dose, though +0.11 V without the gate's silicon overlayer (Caraveo-Frescas et al., Applied Physics Letters, 2012). No measured shift was compared for Pr.", "limits": "There is no silicon channel, gate metal or fixed charge, and the layer was put at the interface by hand. The potentials have no explicit long-range electrostatics. PET-MAD's energies favour large dipoles more than r²SCAN's do, so it probably exaggerates differences between layers. The slab's free faces can set its gap. The melt's height is fixed by an assumed volume for each oxide, which the added thickness mostly repeats.", "note": "This is one small glass. Its step scatters from glass to glass by 0.6 to 1.2 V, depending on the layer, so only the mean of many is a prediction. A state's shares are of its weight inside VASP's PAW spheres, and another division would give other shares.", "caution": "Some of these results are doubtful; see the notes after them.", "zero_of_the_shifts": "The blank only adds HfO₂ to HfO₂, which should shift nothing, yet its vacuum step lies 0.26 ± 0.05 V from that of the stack with no layer, for an unknown cause. So the zero of these shifts is unsure by about that much, and those from the blank were mostly more negative than the measured ones.", "threshold_shift_of_all_cells_V": {"mean": -0.551, "standard_error": 0.065, "cells": 128, "mean_from_the_stack_with_no_layer": -0.287}, "r2SCAN": {"vacuum_step_hafnia_less_silica_eV": -1.62, "slab_gap_eV": 3.615, "highest_filled_state_shares": {"O": 0.95, "Si": 0.03, "Hf": 0.0, "Pr": 0.0, "Gd": 0.02}, "lowest_empty_state_shares": {"O": 0.22, "Si": 0.0, "Hf": 0.68, "Pr": 0.1, "Gd": 0.0}, "threshold_shift_V": 0.224, "largest_force_left_eV_per_angstrom": 0.188, "dopants": {"Gd": {"effective_coordination_number": 4.79, "oxygen_bond_angstrom": 2.243, "share_of_its_oxygens_on_Si": 0.8, "share_of_its_oxygens_on_Hf": 0.1}, "Pr": {"effective_coordination_number": 5.5, "oxygen_bond_angstrom": 2.413, "share_of_its_oxygens_on_Si": 0.5, "share_of_its_oxygens_on_Hf": 0.6}}, "Si_O_Si_bridges": 40, "oxygens_on_one_Si": 16, "O_O_bonds": 0}, "structure_from_the_learned_potentials": {"cell_angstrom": [10.5, 10.5, 29.0], "elements": "O O Si O Si O O O O O Si Si O O O O O O O Si O O Si O O O O O Si O O O O Si O Si O Si O O Si O O O Si O O O Si O Si Si Si Si Si O O O O O O O O O Si Si Si Si O Si O Si O O O Hf O O O O O O O Hf Hf O O O O O Hf Hf O O O O O O Hf Hf O O Hf O Hf O O Hf Hf O Hf Hf O O Hf O Hf O O Hf O O O O O O Hf O Hf O O Hf O O O Hf O Hf Hf O O Hf Hf O O Pr Pr Pr O O Gd O O O Pr O O O O Gd O Pr Pr O", "tags": "11101100100001111100010011001010101110101001101101000000001100000111111121221212111222211121221111211111122112211222122221212222112211121122211211111111111111111111", "positions_angstrom": [[2.121, 3.484, 11.467], [10.298, 4.833, 9.421], [1.697, 0.626, 9.236], [2.556, 7.418, 8.502], [5.822, 7.206, 13.456], [6.882, 8.148, 12.647], [2.048, 0.667, 7.675], [3.734, 3.728, 5.741], [1.598, 9.544, 9.644], [0.396, 8.59, 7.457], [4.088, 7.032, 8.151], [5.14, 9.681, 6.622], [4.251, 5.845, 7.064], [4.58, 7.938, 14.241], [8.935, 9.273, 11.561], [0.741, 1.317, 16.028], [0.324, 7.333, 9.832], [10.415, 5.544, 11.93], [7.866, 5.01, 7.352], [4.957, 4.532, 6.425], [5.914, 10.472, 7.824], [8.092, 0.131, 9.191], [1.022, 4.642, 8.315], [4.654, 8.32, 7.361], [6.282, 1.936, 10.215], [6.727, 8.721, 10.054], [7.579, 8.41, 7.653], [7.849, 2.363, 8.091], [9.711, 1.195, 15.395], [9.134, 9.117, 5.58], [1.686, 0.867, 12.381], [1.551, 3.405, 7.403], [7.042, 4.315, 9.735], [1.189, 8.236, 8.805], [3.982, 1.933, 12.385], [9.969, 6.118, 10.467], [8.456, 6.757, 10.758], [7.139, 3.821, 8.171], [6.594, 3.681, 12.335], [9.204, 5.132, 5.209], [3.041, 4.49, 10.563], [6.347, 9.361, 5.547], [3.873, 10.435, 5.949], [2.421, 4.798, 9.135], [7.798, 8.226, 11.226], [7.524, 7.031, 5.466], [9.601, 1.793, 13.876], [0.372, 1.293, 9.766], [2.306, 0.413, 6.091], [2.942, 1.316, 10.062], [7.704, 5.474, 5.803], [7.001, 9.549, 8.647], [0.225, 5.644, 5.597], [2.143, 3.384, 5.861], [7.676, 8.526, 6.027], [5.615, 3.677, 7.642], [6.231, 4.824, 5.397], [2.024, 1.841, 5.358], [4.79, 6.738, 9.586], [8.711, 2.128, 10.916], [0.423, 7.21, 5.141], [0.58, 5.734, 7.19], [1.295, 9.807, 5.425], [1.266, 4.502, 5.032], [0.193, 8.676, 5.865], [4.28, 7.011, 11.111], [7.07, 5.337, 15.812], [7.828, 1.669, 9.63], [3.579, 4.84, 14.767], [6.117, 3.463, 10.787], [4.558, 3.969, 10.615], [2.603, 1.896, 11.546], [9.176, 6.828, 22.133], [0.836, 8.291, 13.413], [7.427, 9.581, 23.907], [5.679, 8.292, 23.527], [6.043, 8.256, 18.948], [2.181, 4.308, 21.944], [7.463, 10.318, 17.983], [3.93, 1.898, 23.966], [2.086, 1.295, 18.573], [6.653, 6.397, 14.593], [3.972, 0.014, 20.331], [9.183, 3.049, 23.531], [0.428, 0.464, 22.433], [5.684, 4.3, 21.947], [0.432, 1.898, 23.96], [1.979, 7.324, 15.748], [3.985, 6.062, 20.153], [0.053, 3.109, 19.677], [9.177, 8.293, 23.526], [2.112, 6.162, 19.391], [3.924, 9.582, 23.901], [7.428, 7.14, 23.954], [8.591, 4.951, 15.412], [5.509, 1.48, 18.765], [7.756, 3.093, 19.514], [5.224, 6.273, 12.262], [7.428, 5.709, 22.427], [5.926, 10.136, 19.589], [3.122, 9.697, 17.697], [4.282, 6.638, 17.312], [10.486, 5.66, 16.326], [0.444, 5.656, 20.32], [2.25, 9.855, 19.63], [3.926, 7.142, 23.953], [3.928, 4.338, 23.899], [1.823, 2.444, 20.194], [9.115, 4.62, 19.759], [0.424, 9.583, 23.898], [3.927, 5.711, 22.427], [5.744, 6.318, 18.966], [7.302, 5.673, 20.165], [7.432, 1.896, 23.968], [3.929, 0.464, 22.439], [0.43, 4.339, 23.895], [3.794, 4.633, 16.7], [5.682, 9.551, 21.949], [2.179, 6.831, 22.129], [5.683, 3.046, 23.534], [2.181, 1.578, 22.145], [5.532, 9.428, 16.244], [5.678, 6.824, 22.137], [9.547, 5.178, 17.959], [2.176, 9.554, 21.943], [9.181, 4.303, 21.944], [2.181, 3.05, 23.529], [5.682, 1.575, 22.152], [0.71, 8.842, 15.178], [7.457, 0.444, 20.429], [9.179, 1.579, 22.147], [7.43, 0.461, 22.44], [1.696, 8.017, 19.202], [5.35, 1.288, 14.506], [8.684, 1.842, 16.468], [2.177, 8.294, 23.523], [1.969, 5.119, 17.613], [5.625, 3.136, 19.858], [0.428, 5.713, 22.422], [7.433, 4.337, 23.902], [9.172, 9.554, 21.947], [3.858, 8.348, 16.262], [2.559, 0.98, 16.667], [0.429, 7.143, 23.949], [2.619, 9.917, 15.214], [3.979, 10.181, 13.151], [9.102, 1.243, 19.025], [1.877, 6.192, 13.45], [3.692, 2.581, 16.489], [5.245, 4.347, 18.343], [10.061, 0.548, 11.638], [2.975, 5.966, 11.288], [6.965, 6.225, 17.179], [9.485, 10.054, 15.385], [6.298, 1.504, 16.505], [3.659, 3.077, 20.137], [6.045, 4.071, 15.732], [0.69, 0.515, 20.343], [0.491, 4.797, 14.606], [4.954, 3.289, 13.78], [3.897, 8.471, 11.571], [7.634, 8.545, 16.648], [9.13, 3.99, 13.148], [9.863, 7.517, 16.094]]}, "structure_after_r2SCAN": {"cell_angstrom": [10.5, 10.5, 29.0], "elements": "O O Si O Si O O O O O Si Si O O O O O O O Si O O Si O O O O O Si O O O O Si O Si O Si O O Si O O O Si O O O Si O Si Si Si Si Si O O O O O O O O O Si Si Si Si O Si O Si O O O Hf O O O O O O O Hf Hf O O O O O Hf Hf O O O O O O Hf Hf O O Hf O Hf O O Hf Hf O Hf Hf O O Hf O Hf O O Hf O O O O O O Hf O Hf O O Hf O O O Hf O Hf Hf O O Hf Hf O O Pr Pr Pr O O Gd O O O Pr O O O O Gd O Pr Pr O", "tags": "11101100100001111100010011001010101110101001101101000000001100000111111121221212111222211121221111211111122112211222122221212222112211121122211211111111111111111111", "positions_angstrom": [[2.248, 3.353, 11.533], [10.256, 4.809, 9.369], [1.687, 0.638, 9.211], [2.556, 7.418, 8.502], [5.848, 7.005, 13.303], [6.846, 8.107, 12.618], [2.048, 0.667, 7.675], [3.734, 3.728, 5.741], [1.53, 9.56, 9.659], [0.396, 8.59, 7.457], [4.088, 7.032, 8.151], [5.14, 9.681, 6.622], [4.251, 5.845, 7.064], [4.475, 7.553, 13.997], [8.916, 9.19, 11.524], [0.758, 0.454, 15.677], [0.322, 7.304, 9.803], [10.4, 5.488, 11.846], [7.866, 5.01, 7.352], [4.957, 4.532, 6.425], [5.914, 10.472, 7.824], [8.14, 0.1, 9.166], [1.022, 4.642, 8.315], [4.654, 8.32, 7.361], [6.356, 1.885, 10.197], [6.694, 8.719, 10.04], [7.579, 8.41, 7.653], [7.849, 2.363, 8.091], [9.69, 0.797, 15.164], [9.134, 9.117, 5.58], [1.828, 0.704, 12.331], [1.551, 3.405, 7.403], [7.074, 4.298, 9.736], [1.189, 8.236, 8.805], [4.16, 1.672, 12.206], [9.934, 6.095, 10.408], [8.418, 6.722, 10.681], [7.139, 3.821, 8.171], [6.683, 3.591, 12.303], [9.204, 5.132, 5.209], [3.09, 4.376, 10.571], [6.347, 9.361, 5.547], [3.873, 10.435, 5.949], [2.391, 4.745, 9.195], [7.767, 8.174, 11.185], [7.524, 7.031, 5.466], [9.663, 1.535, 13.72], [0.385, 1.345, 9.741], [2.306, 0.413, 6.091], [2.972, 1.306, 9.962], [7.704, 5.474, 5.803], [7.001, 9.549, 8.647], [0.225, 5.644, 5.597], [2.143, 3.384, 5.861], [7.676, 8.526, 6.027], [5.615, 3.677, 7.642], [6.231, 4.824, 5.397], [2.024, 1.841, 5.358], [4.843, 6.622, 9.505], [8.776, 2.088, 10.922], [0.423, 7.21, 5.141], [0.58, 5.734, 7.19], [1.295, 9.807, 5.425], [1.266, 4.502, 5.032], [0.193, 8.676, 5.865], [4.371, 6.886, 11.025], [7.13, 5.086, 15.576], [7.899, 1.64, 9.612], [3.592, 4.708, 14.563], [6.174, 3.405, 10.764], [4.608, 3.861, 10.599], [2.721, 1.747, 11.5], [9.084, 6.402, 21.725], [0.793, 8.228, 13.26], [7.334, 9.155, 23.499], [5.587, 7.866, 23.119], [5.975, 7.908, 18.609], [2.089, 3.882, 21.535], [7.379, 10.042, 17.624], [3.838, 1.472, 23.558], [1.988, 0.933, 18.184], [6.679, 6.245, 14.464], [3.885, -0.325, 19.964], [9.091, 2.623, 23.123], [0.336, 0.038, 22.025], [5.592, 3.874, 21.538], [0.34, 1.472, 23.552], [1.911, 7.127, 15.534], [3.909, 5.668, 19.812], [-0.018, 2.724, 19.34], [9.085, 7.867, 23.118], [2.03, 5.826, 19.12], [3.832, 9.156, 23.493], [7.336, 6.714, 23.546], [8.629, 4.732, 15.1], [5.354, 1.151, 18.342], [7.661, 2.697, 19.063], [5.438, 6.112, 12.02], [7.336, 5.283, 22.019], [5.823, 9.803, 19.123], [3.199, 9.379, 17.428], [4.272, 6.304, 17.038], [10.504, 5.446, 16.061], [0.335, 5.28, 19.948], [2.187, 9.498, 19.25], [3.833, 6.716, 23.545], [3.836, 3.911, 23.491], [1.753, 2.065, 19.808], [9.036, 4.21, 19.353], [0.332, 9.157, 23.49], [3.835, 5.285, 22.019], [5.709, 5.98, 18.645], [7.242, 5.256, 19.821], [7.34, 1.47, 23.56], [3.837, 0.038, 22.031], [0.338, 3.913, 23.486], [3.704, 4.359, 16.455], [5.59, 9.125, 21.54], [2.087, 6.404, 21.721], [5.591, 2.62, 23.126], [2.089, 1.152, 21.737], [5.499, 9.094, 15.851], [5.586, 6.398, 21.729], [9.528, 4.793, 17.606], [2.084, 9.128, 21.535], [9.088, 3.877, 21.536], [2.089, 2.624, 23.121], [5.589, 1.149, 21.744], [0.663, 8.714, 15.03], [7.311, 0.076, 20.048], [9.087, 1.153, 21.739], [7.338, 0.035, 22.032], [1.64, 7.669, 18.837], [5.511, 1.09, 14.331], [8.876, 1.543, 16.344], [2.085, 7.868, 23.114], [1.905, 4.843, 17.34], [5.537, 2.768, 19.49], [0.335, 5.287, 22.013], [7.341, 3.911, 23.494], [9.08, 9.128, 21.539], [3.853, 8.01, 15.97], [2.66, 0.612, 16.352], [0.337, 6.717, 23.541], [2.781, 9.6, 14.944], [4.189, 9.981, 13.064], [9.047, 0.834, 18.761], [1.829, 6.108, 13.292], [3.602, 2.324, 16.094], [5.205, 4.008, 18.01], [10.166, 0.388, 11.6], [3.081, 5.852, 11.298], [7.013, 5.926, 16.967], [9.218, 9.722, 15.067], [6.465, 1.388, 16.284], [3.566, 2.733, 19.724], [6.147, 3.796, 15.503], [0.598, 0.108, 19.951], [0.56, 4.568, 14.405], [4.942, 3.113, 13.635], [3.983, 8.349, 11.441], [7.6, 8.245, 16.275], [9.192, 3.737, 12.9], [9.862, 7.314, 15.906]]}, "notes_on_the_results": {"known_limit": "Where our DFT code holds a lanthanide's 4f shell in the core, it uses pslibrary's PAW files with an added f projector. That projector was set by agreement with VASP, so a repeat in VASP isn't wholly independent. "}, "run_times": ["melt and quench of 2 cells with the learned potential PET-MAD, 64 runs (164 atoms): 1,934 to 5,823 s each on 4 vCPUs (AMD EPYC, Intel Xeon).", "r²SCAN relaxation in VASP, 128 runs (164 atoms): 898 to 4,539 s each on 16 vCPUs (AMD EPYC, Intel Xeon).", "HSE06 single point in VASP, 4 runs (164 atoms): 1,324 to 2,390 s each on 16 vCPUs (AMD EPYC, Intel Xeon)."]}